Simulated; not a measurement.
{"formula": "TiVFe2", "space_group": "Fm-3m", "property": "magnetic ground state among collinear orders", "method": {"name": "r²SCAN", "program": "dft", "known_error": "On metals of V to Ni other than oxides and halides in our tests, it told rightly whether a magnet has a net moment or is an antiferromagnet in 82 of 96, made strong magnets' net moments 14% too large on average, and gave moments to 13 of 22 that have no magnetic order. Its competing phases and elements may have used any of our builds. Put on one zero, their energies agreed within 0.13 meV per atom in nine of ten, but about one magnetic run in fifty ended in another state."}, "notes": ["The moments are spins alone, and a site's is that within a sphere whose radius is about 0.4 of its atom's shortest bond.", "The polarisation is averaged over about 0.1 eV.", "Moments that are too large can reverse the polarisation's sign, as they do in iron.", "r²SCAN puts the magnetic metals Cr, Fe and Co too low in energy beside many of their compounds, so one that has been made can seem unstable, most of all where that element is among its competing phases.", "In our tests r²SCAN made most magnetic metals' net moments too large, a few by over half. A weak moment can be several times too large, and even a large one may not be real."], "caution": "Some of these results are doubtful; see the notes after them.", "values": {"magnetic_order": "ferrimagnetic", "kind_of_order_is_decided_in_this_method": true, "net_moment_μB_per_formula_unit": 1.26, "magnetisation_T": 0.28, "site_moments_μB": {"Ti": -0.81, "V": -1.55, "Fe": 2.23}, "spin_polarisation_at_fermi_level_percent": 2, "list_of_orders": [{"order": "the ground state's order (spins opposed in all of the Fe–Ti pairs at 2.58 Å, all of the Fe–V pairs at 2.58 Å and none of the Fe–Fe pairs at 2.97 Å)", "energy_meV_per_magnetic_atom": 0}, {"order": "spins opposed in 1/3 of the Fe–Fe pairs at 2.97 Å (no moment on Ti, no moment on V and 1.6 μB on Fe)", "energy_meV_per_magnetic_atom": 107}, {"order": "spins opposed in 2/3 of the Fe–Fe pairs at 2.97 Å (no moment on Ti, no moment on V and 1.3 μB on Fe)", "energy_meV_per_magnetic_atom": 145}]}, "structure": {"cell": {"a": 5.946}, "sites": [["Ti", "4a", 0, 0, 0], ["V", "4b", 0.5, 0.5, 0.5], ["Fe", "8c", 0.25, 0.25, 0.25]], "relaxed_in": "r²SCAN", "starting_structure": "a calculated one from the Alexandria database"}, "ground_state": {"method": "r²SCAN", "program": "dft", "energy_above_hull_meV_per_atom": 36}, "notes_on_the_results": {"notes": ["By their coarse meshes of k-points, the list's energies can be several meV off.", "Spins are opposed in all of the Fe–V pairs at 2.57 Å and in none of the Fe–Fe pairs at 2.97 Å.", "This is the lowest state found from 17 collinear starts. The list's distances and energies, per V or Fe atom, are from rougher runs with fewer k-points, on the structure relaxed from parallel spins. Some spins of a parallel start turned over by themselves, so there is no relaxed parallel state to compare with. The list leaves out further states, from +161 up."]}}